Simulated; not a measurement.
{"formula": "KPbScBr6", "space_group": "P-31c", "property": "orbital make-up of the electronic states", "method": {"name": "r²SCAN+rVV10, with Löwdin's projections of the states", "program": "our DFT code", "known_error": "In our tests on 61 crystals, our DFT code and VASP agreed within 0.05 eV on a centre and 1 point on a share nine times in ten, but another choice of orbitals often changes a share by 10 to 60% of itself, and typically moves a centre by 0.1 eV, or by 0.3 for an early metal's d and 0.7 for a metal's p."}, "notes": ["Our DFT code projects the states on free atoms' orbitals, made orthogonal by Löwdin's method, and our own script averages over energy, so counts and shares are approximate.", "A shell's centre is the mean energy of the middle 80% of its filled states, over all its element's atoms, and its marks are the means around their 10% and 90% points. Its count includes its share of the bonds, so a formally empty shell has one too.", "Energies are from the valence-band top, and states are counted down to −17 eV. A shell may have gaps between its marks, so its centre is a mean and needn't be a level. Weight in a distant band can pull a mark far out, and the centre too.", "The shares of the highest filled and the lowest empty state are means over any states that are degenerate with them. Those within 0.3 eV can differ, since a flatter band nearby can outweigh that state.", "The rest of the states lies in shells that aren't named, such as most elements' outer s, or in no orbital, as between the atoms. Most metals' empty p shells aren't projected on, so their neighbours' counts and shares take in part of that weight.", "The d shell of Sc is wide enough to take in part of the neighbours' states, so its weight in the filled states can be too high.", "These states are calculated without spin–orbit coupling, which would split Br 4p and Pb 6p.", "The remaining notes are on the crystal's structure and ground state.", "The gap of a halide in r²SCAN+rVV10 is typically 25 to 35% too narrow, by our tests.", "With spin–orbit coupling a gap in r²SCAN+rVV10 is usually too narrow, so it needn't be nearer the real one than the gap without."], "values": {"filled_shells": {"K 3p": {"electrons_per_atom": 6.0, "centre_eV": -12.09, "lower_mark_eV": -12.1, "upper_mark_eV": -12.0}, "Pb 6s": {"electrons_per_atom": 2.0, "centre_eV": -6.12, "lower_mark_eV": -7.3, "upper_mark_eV": -0.2}, "Pb 6p": {"electrons_per_atom": 1.3, "centre_eV": null, "lower_mark_eV": null, "upper_mark_eV": -1.2}, "Sc 3d": {"electrons_per_atom": 1.5, "centre_eV": null, "lower_mark_eV": null, "upper_mark_eV": -1.1}, "Br 4p": {"electrons_per_atom": 5.5, "centre_eV": -1.53, "lower_mark_eV": -2.8, "upper_mark_eV": -0.5}}, "shares_within_0.3_eV_of_the_valence_band_top_percent": {"Br 4p": 82, "Pb 6s": 15, "Sc 3d": 2, "the rest": 1}, "shares_within_0.3_eV_of_the_conduction_band_bottom_percent": {"Sc 3d": 87, "Br 4p": 8, "Pb 6p": 2, "the rest": 3}, "shares_of_the_highest_filled_state_percent": {"Br 4p": 83, "Pb 6s": 15, "Sc 3d": 2, "the rest": 1}, "shares_of_the_lowest_empty_state_percent": {"Sc 3d": 87, "Br 4p": 6, "Pb 6p": 4, "the rest": 3}}, "structure": {"cell": {"a": 7.404, "c": 13.211}, "sites": [["K", "2b", 0, 0, 0], ["Pb", "2c", "1/3", "2/3", 0.25], ["Sc", "2d", "2/3", "1/3", 0.25], ["Br", "12i", 0.0366, 0.3835, 0.6317]], "relaxed_in": "r²SCAN+rVV10", "starting_structure": "a calculated one from the Alexandria database"}, "ground_state": {"method": "r²SCAN+rVV10", "program": "our DFT code", "energy_above_hull_meV_per_atom": 29, "magnetic_order": "none"}, "notes_on_the_results": {"notes": ["Part of Pb 6p lies far down, among the s bands, which pull its lower mark down to −13.7 eV, and can pull its centre too, which comes out at −3.61 eV, so neither is given as a value.", "Part of Sc 3d lies far down, among the s bands, which pull its lower mark down to −8.8 eV, and can pull its centre too, which comes out at −2.16 eV, so neither is given as a value.", "The highest energy at which K 3p holds most of the states is −12.02 eV, and the next band begins 5.10 eV above that."]}, "run_times": {"this_property": ["Our DFT code, r²SCAN+rVV10 single point with density of states (18 atoms, 48 k-points, 405-point k-mesh for the density of states): 37 s on 16 vCPUs (Intel Xeon)."]}}